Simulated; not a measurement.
{"formula": "Cs2PdI2Cl2", "space_group": "Cmmm", "property": "band gap", "method": {"name": "HSE06, without phonons or spin–orbit coupling, but for the values that name the coupling", "program": "dft", "known_error": "We have no test on such crystals, and in our tests on nine compounds of Pd, Pt or Ir without moments, none an oxide, fluoride or chloride, HSE06 missed the measured gap by 0.3 eV on average, either way."}, "notes": ["The change that spin–orbit coupling makes to the gap is from HSE06 made self-consistent with it.", "Coordinates of k are in the reciprocal axes of the conventional cell."], "structure": {"cell": {"a": 9.458, "b": 12.024, "c": 4.876}, "sites": [["Cs", "4e", 0.25, 0.25, 0], ["Pd", "2c", 0.5, 0, 0.5], ["I", "4h", 0.2199, 0, 0.5], ["Cl", "4j", 0, 0.3069, 0.5]], "relaxed_in": "r²SCAN+rVV10", "starting_structure": "a calculated one from the Open Quantum Materials Database"}, "values": {"band_gap_eV": 2.16, "gap_type": "direct", "valence_top_at": "zone-boundary point k = (0, 1, 0)", "conduction_bottom_at": "zone-boundary point k = (0, 1, 0)", "least_direct_gap_eV": 2.16, "band_gap_with_spin_orbit_eV": 1.99, "least_direct_gap_with_spin_orbit_eV": 1.99}, "ground_state": {"method": "r²SCAN+rVV10", "program": "dft", "energy_above_hull_meV_per_atom": 44, "band_gap_eV": 1.23, "band_gap_with_spin_orbit_eV": 1.1, "magnetic_order": "none"}, "run_times": {"this_property": ["HSE06 single point with band energies (7 atoms, 54 k-points, bands at 4 k-points): 22 s on 16 vCPUs (Intel Xeon).", "HSE06 single point (7 atoms, 16 k-points): 9 s on 16 vCPUs (Intel Xeon).", "HSE06+SOC single point (7 atoms, 16 k-points): 67 s on 16 vCPUs (Intel Xeon).", "Together these used 26 vCPU-minutes."]}}